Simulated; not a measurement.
{"material": "amorphous Ge₁₆In₁₂Se₇₂", "nominal_atomic_percent": {"Ge": 16.0, "In": 12.0, "Se": 72.0}, "how_its_cells_were_made": "A learned potential (a NEP) cooled 6 melts of about 100 atoms (starting temperature 1200 K) at 0.7 K/ps, under 0.3 GPa, and another, PET-MAD, annealed them. VASP, in r²SCAN+rVV10 without spin, then relaxed each glass's atoms and volume at 0 K. The melts were cooled under a load, which was chosen to bring six trial glasses near their measured densities. So fast a quench leaves more disorder than a real glass has, and the composition may really crystallise or unmix.", "cell": "Number 1 of 6. One cell's values scatter about the glass's.", "atoms_in_the_cell": {"Ge": 16, "In": 12, "Se": 72}, "structure": {"method": "A learned potential's quench, last relaxed in r²SCAN+rVV10 by our DFT code.", "cubic_cell_side_angstrom": 14.418, "positions_angstrom": {"Ge": [[10.26, 11.57, 8.71], [3.64, 3.28, 7.29], [10.84, 1.47, 5.13], [3.77, 1.91, 13.16], [13.42, 14.21, 5.03], [13.04, 6.18, 5.71], [14.1, 10.48, 0.68], [9.74, 4.9, 4.74], [7.56, 10.41, 0.14], [2.11, 10.52, 3.4], [7.17, 6.55, 4.13], [1.35, 8.92, 12.1], [13.68, 4.38, 0.39], [1.14, 13.07, 10.77], [7.22, 10.15, 3.65], [3.78, 6.58, 11.68]], "In": [[4.2, 1.07, 10.03], [13.05, 7.3, 1.82], [10.27, 4.94, 12.92], [6.98, 6.86, 13.25], [8.19, 12.71, 11.57], [11.76, 13.62, 11.18], [4.4, 12.55, 4.2], [1.81, 0.06, 7.09], [5.98, 3.92, 1.46], [9.16, 0.82, 8.82], [1.69, 7.07, 4.89], [11.83, 1.32, 0.25]], "Se": [[4.37, 8.24, 10.03], [0.34, 4.88, 4.82], [9.51, 1.54, 1.52], [14.08, 0.46, 10.98], [0.57, 14.0, 3.21], [6.37, 11.96, 13.2], [13.82, 7.15, 7.78], [6.0, 9.56, 1.7], [6.18, 0.28, 1.38], [11.32, 13.67, 8.4], [10.9, 6.54, 9.55], [1.41, 6.6, 11.6], [3.84, 5.53, 8.04], [9.67, 8.22, 8.51], [8.28, 14.37, 0.28], [7.05, 5.97, 10.67], [2.92, 10.9, 5.58], [1.72, 9.49, 14.38], [13.77, 4.05, 12.44], [11.78, 2.77, 12.33], [12.97, 1.87, 6.11], [13.9, 2.26, 1.41], [8.04, 11.56, 7.87], [3.42, 9.92, 11.37], [11.27, 13.76, 4.14], [14.13, 12.58, 13.93], [2.65, 2.9, 11.21], [2.71, 12.85, 12.62], [7.18, 13.34, 9.15], [6.95, 12.38, 4.4], [11.51, 5.25, 0.92], [5.39, 6.16, 2.64], [9.4, 6.76, 3.31], [8.04, 4.85, 0.09], [10.35, 11.22, 11.09], [8.79, 1.49, 6.23], [11.84, 13.19, 13.95], [4.51, 7.2, 13.81], [13.68, 9.78, 11.34], [9.23, 11.65, 1.36], [2.99, 13.32, 9.15], [0.77, 6.02, 1.08], [4.66, 4.5, 10.87], [7.53, 4.62, 5.5], [9.49, 0.59, 11.66], [9.54, 10.06, 3.07], [12.19, 9.22, 0.27], [14.37, 12.77, 6.63], [11.25, 9.75, 7.6], [12.62, 8.0, 4.28], [14.15, 10.82, 3.05], [5.43, 1.92, 7.96], [8.27, 3.97, 11.17], [4.14, 6.07, 5.67], [1.48, 2.53, 7.81], [11.21, 7.1, 11.81], [2.65, 8.29, 2.85], [11.16, 5.05, 6.64], [3.62, 0.56, 5.16], [3.66, 3.53, 0.39], [0.06, 11.2, 9.67], [6.62, 1.89, 2.99], [2.26, 0.26, 13.99], [8.72, 8.77, 13.34], [1.11, 8.54, 6.95], [6.67, 8.58, 5.34], [3.23, 12.04, 1.98], [5.71, 1.02, 12.15], [1.95, 1.4, 3.62], [8.99, 3.43, 8.97], [4.02, 3.78, 4.98], [10.84, 3.22, 3.46]]}}, "density": {"method": "The volume that VASP's r²SCAN+rVV10 gave after the learned potential's quench.", "known_error": "It was about 4% under the measured density in 32 chalcogenide glasses and films.", "g_per_cm3": 4.56}, "thermal_conductivity": {"method": "Calculated by the harmonic theory of Allen and Feldman, in r²SCAN+rVV10 without spin, by our plane-wave PAW DFT code. That relaxed the cell's atoms again at its volume, to 0.003 eV/Å, and found its force constants by perturbation theory, at 300 eV and Γ. They were interpolated to 4×4×4 wavevectors. The long-ranged forces of the Born charges are left out in this cell, where the filled and empty levels at that k-point, which may be a defect's, lie within 0.5 eV, and the levels there are smeared by 0.05 eV. A mode's diffusivity sums its couplings to the others by the heat flux, and we gave that sum's delta function a Gaussian's standard deviation of 0.39 meV, which is four spacings of the lower half of the modes. The modes have Bose–Einstein statistics, and the structure is frozen at every temperature. Anharmonicity, the long free paths of sound waves, any electrons' heat and a film's interfaces are left out.", "known_error": "It usually reads low, and it failed its check on changes. For about 35 chalcogenide glasses and films at room temperature, it gave a median of about 0.75 of the measured value, and 0.6 to 1.15 for eight in ten. Most bulk selenides read about 0.7, as did Ge₂Sb₂Te₅, the best-measured film, while one laboratory's films and two Te-rich glasses mostly read high. It followed the changes among bulk Ge–Ga–Se glasses, but among like tellurides it did worse than assuming none. Other temperatures are unchecked, and many such glasses soften or crystallise below 600 K.", "at_300_k_w_per_m_k": 0.131, "along_x_y_and_z_at_300_k_w_per_m_k": [0.12, 0.163, 0.11], "by_temperature_w_per_m_k": {"100 K": 0.121, "150 K": 0.127, "200 K": 0.129, "250 K": 0.13, "300 K": 0.131, "400 K": 0.132, "500 K": 0.132, "600 K": 0.132}}, "run_times": ["r²SCAN+rVV10 relaxation, perturbation theory and Allen–Feldman sums in our DFT code (100 atoms): 858 s on 16 vCPUs (AMD EPYC)."]}